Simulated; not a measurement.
{"formula": "FePt2O6", "space_group": "P-31m", "property": "relaxed structure and formation energy", "method": {"name": "r²SCAN", "program": "our DFT code", "known_error": "On oxides and halides in our tests, it missed measured formation enthalpies by 0.07 eV per atom and volumes by 1% on average. Its competing phases and elements may have used any of our builds. Put on one zero, their energies agreed within 0.13 meV per atom in nine of ten, but about one magnetic run in fifty ended in another state."}, "notes": ["A learned potential took the relaxation's first steps, and DFT finished it. No distortion of lower symmetry was looked for, except any that an order of spins or orbitals brings, so the crystal may be unstable against one.", "The values with spin–orbit coupling rest on a further run, with no atom moved and the spins started along c. All the others leave it out. In our tests on six compounds, our DFT code and VASP differed by 0.01 eV per atom on average in the coupling's effect on the formation energy.", "The hull is built from a list of measured and predicted phases of these elements, in the same method. Most of those were relaxed by a learned potential and then loosely by DFT, which in a few left the potential's cell as it was.", "In our tests the cohesive energies of 22 transition metals missed by 0.4 eV per atom on average, and a compound carries its elements' errors in proportion.", "The states at the Fermi level are averaged over about 0.1 eV.", "The formation energy is relative to ferromagnetic bcc Fe, fcc Pt and O₂ molecules.", "Our list of phases has no other structure of this formula, so none was compared.", "Without a U, r²SCAN can turn an insulating oxide or halide with moments into a metal.", "r²SCAN can give a metal moments that are too large, or that the real one lacks, and can choose the wrong order."], "caution": "Some of these results are doubtful; see the notes after them.", "values": {"formation_energy_eV_per_atom": -0.79, "energy_above_hull_meV_per_atom": 101, "cohesive_energy_eV_per_atom": 4.46, "band_gap_eV": 0.0, "states_at_fermi_level_per_eV_per_atom": 0.43, "unenhanced_sommerfeld_coefficient_mJ_per_K2_per_mol_of_atoms": 1.01, "density_g_per_cm3": 9.38, "volume_Å3_per_atom": 10.66, "magnetic_order": "ferrimagnetic", "kind_of_order_is_decided_in_this_method": true, "net_moment_μB_per_formula_unit": 1.0, "formation_energy_with_spin_orbit_eV_per_atom": -0.816, "band_gap_with_spin_orbit_eV": 0.0, "states_at_fermi_level_with_spin_orbit_per_eV_per_atom": 0.65, "dimensions_of_bonding": 3, "is_polar": false, "nearest_neighbours_Å": {"Pt–O": 1.99, "Fe–O": 2.04}, "neighbours": {"Fe": "6 O at 2.04 Å [FeO₆ octahedron, angles 85 to 95°]", "Pt": "6 O at 1.99 Å [PtO₆ octahedron, angles 84 to 94°]", "O": "2 Pt at 1.99 Å and 1 Fe at 2.04 Å"}, "shortest_distances_of_other_pairs_Å": {"Pt–Pt": 2.95, "Fe–Pt": 3.63}, "lowest_mixture_of_other_formulas": [{"formula": "PtO2", "space_group": "Pnnm", "share_of_atoms": 0.667, "formation_energy_eV_per_atom": -0.625, "structure_is_from": "the Materials Project"}, {"formula": "FeO2", "space_group": "P4_2/mnm", "share_of_atoms": 0.333, "formation_energy_eV_per_atom": -1.422, "structure_is_from": "our own calculations"}], "energy_above_that_mixture_meV_per_atom": 101}, "structure": {"cell": {"a": 5.107, "c": 4.249}, "sites": [["Fe", "1a", 0, 0, 0], ["Pt", "2d", "1/3", "2/3", 0.5], ["O", "6k", 0.34, 0, 0.251]], "relaxed_in": "r²SCAN", "before_relaxation": {"source": "a calculated one from the Alexandria database", "space_group": "P-31m", "cell": {"a": 5.17, "c": 4.338}, "sites": [["Fe", "1a", 0, 0, 0], ["Pt", "2d", "1/3", "2/3", 0.5], ["O", "6k", 0.3412, 0, 0.2512]]}}, "notes_on_the_results": {"notes": ["Through its 6 O, Fe shares corners with 12 Pt. Through its 6 O, Pt shares edges with 3 Pt, and corners with 6 Fe.", "The relaxed crystal is itself among the listed phases, one from Alexandria.", "The Fe ions lie on a symmetry axis and, by a rough count from the net moment, may have their d level partly filled. Uniform strains that split it led to no clearly lower state, but no run started from a Jahn–Teller distortion that alternates from ion to ion. So r²SCAN could have missed a gap that needs such a distortion, or an order of the orbitals or charges.", "Spin–orbit coupling's change in the states at the Fermi level is so large that it may come from a sharp peak in the density of states, and is then unreliable."]}, "run_times": {"relaxation_and_ground_state": ["The learned potential PET-OMat, first guess at the structure, which DFT may not use (9 atoms): 11 s on 4 vCPUs (AMD EPYC).", "Our DFT code, r²SCAN single point, 13 runs: from 7 s (9 atoms, 324 k-points, light settings) to 26 s (9 atoms, 252 k-points, spin-polarised, light settings) on 4 vCPUs (AMD EPYC), summing to 3.2 min.", "Our DFT code, r²SCAN single point, 11 runs (spin-polarised): from 6 s (18 atoms, 196 k-points, light settings) to 21 s (18 atoms, 192 k-points, light settings) on 16 vCPUs (AMD EPYC), summing to 2.2 min.", "Our DFT code, r²SCAN relaxation, 2 runs (spin-polarised, 5 steps): 11 s (9 atoms, 576 k-points) and 32 s (18 atoms, 600 k-points) on 16 vCPUs (AMD EPYC).", "Our DFT code, r²SCAN single point with band energies, 2 runs (18 atoms, 600 k-points, spin-polarised): 23 s (bands at 31 k-points) and 28 s (bands at 151 k-points) on 16 vCPUs (AMD EPYC).", "Our DFT code, r²SCAN single point with density of states (18 atoms, 144 k-points, 1,152-point k-mesh for the density of states, spin-polarised): 21 s on 16 vCPUs (AMD EPYC).", "Our DFT code, r²SCAN+SOC single point with density of states (18 atoms, 144 k-points, 1,152-point k-mesh for the density of states): 3.0 min on 16 vCPUs (AMD EPYC).", "Together these used 2.1 vCPU-hours."]}}